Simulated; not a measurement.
{"formula": "Sb2S3", "space_group": "P2_1/c", "property": "band gap under pressure", "method": {"name": "r²SCAN+rVV10, from cells of slightly less and more volume with the shape and atoms relaxed, at 0 K", "program": "dft", "known_error": "In our tests of r²SCAN on nine mostly stiff crystals without moments, the gap's dE/d ln V was on average 1.0 eV from the measured one and its dE/dP 7 meV per GPa, though a soft crystal's error per GPa can be many times that."}, "notes": ["Its molecules, chains or layers are only weakly bound to one another, so the modulus, and any slope per GPa, is rough.", "The slopes leave out spin–orbit coupling, which can change them.", "The remaining notes are on the crystal's structure and ground state.", "The gap in r²SCAN+rVV10 is typically 20 to 30% too narrow, by our tests."], "caution": "The crystal's structure or ground state is in some doubt; see the notes after the results.", "values": {"gap_slope_with_pressure_meV_per_GPa": -227, "gap_slope_with_log_volume_eV": 3.59, "least_direct_gap_slope_with_log_volume_eV": 4.24, "hydrostatic_bulk_modulus_GPa": 15.8}, "measured": ["Measured on Sb2S3 (Pnma): bulk modulus 26.9 GPa.", "Measured on Sb2S3 (Pnma): pressure slope of the gap -70 meV/GPa."], "structure": {"cell": {"a": 4.248, "b": 9.823, "c": 13.172, "beta": 108.32}, "sites": [["Sb", "4e", 0.1125, 0.1781, 0.4885], ["Sb", "4e", 0.3911, 0.1751, 0.7625], ["S", "4e", 0.0843, 0.6071, 0.6017], ["S", "4e", 0.3576, 0.1018, 0.348], ["S", "4e", 0.4101, 0.7072, 0.3767]], "relaxed_in": "r²SCAN+rVV10", "starting_structure": "a calculated one from the Open Quantum Materials Database"}, "ground_state": {"method": "r²SCAN+rVV10", "program": "dft", "energy_above_hull_meV_per_atom": 34, "band_gap_eV": 1.77, "band_gap_with_spin_orbit_eV": 1.74, "magnetic_order": "none"}, "notes_on_the_results": {"notes": ["With 2% less and more volume (steps of 0.02 in ln V), and the shape and atoms relaxed, the pressure changes by +0.34 and −0.29 GPa, which is a bulk modulus of 15.8 GPa. Each 1% of volume changes a by 0.57%, b by 0.42% and c by 0.07%, and the angles too.", "The r²SCAN+rVV10 gap changes by −73 meV when squeezed and by +71 meV when stretched, so dE/d ln V is 3.59 eV and dE/dP is −227.1 meV per GPa.", "The least direct gap changes by −86 meV when squeezed and by +84 meV when stretched, so its dE/d ln V is 4.24 eV and its dE/dP is −268.4 meV per GPa.", "The remaining notes are on the crystal's structure and ground state.", "The crystal lies 34 meV per atom above another structure of this formula, one from the Materials Project in space group Pnma, whose strongest bonds, judged by their lengths, form chains."]}, "run_times": {"this_property": ["r²SCAN+rVV10 relaxation in a fixed cell, 9 runs (20 atoms, 84 k-points): from 16 s (3 steps) to 87 s (6 steps) on 16 vCPUs, summing to 5.1 min.", "r²SCAN+rVV10 single point with band energies, 3 runs (20 atoms, 20 k-points, bands at 74 k-points): 16 to 19 s each on 16 vCPUs (AMD EPYC), summing to 52 s.", "Together these used 96 vCPU-minutes."]}}